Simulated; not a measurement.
{"title": "On β-ZrF₄(-111), one Zr atom takes 1 Me₂amd in exchange for the surface's halide", "sort": "ligand exchange", "process": "A model of a step in thermal atomic layer etching. Materials and reagents are varied systematically, so this pair needn't be a known or workable etch.", "surface": "β-ZrF₄(-111). The reacting atom is one of the top Zr atoms, chosen for its low coordination. It starts with 6 F as neighbours, of which 1 F is terminal.", "notation": "Each energy is that of its equation's right side less the left, so it's negative where energy is released. What isn't in square brackets is a gas. Me₂amd is N,N'-dimethylacetamidinate.", "series": [{"series": "On fluorides and fluorinated surfaces, a metal atom takes 1 Me₂amd in exchange for the surface's halide", "what_changes": "the surface", "here": "β-ZrF₄(-111)"}, {"series": "On surfaces of ZrF₄, a metal atom takes 1 Me₂amd in exchange for the surface's halide", "what_changes": "the face or the site", "here": "β-ZrF₄(-111)"}, {"series": "On β-ZrF₄(-111), one Zr atom takes 1 of an anionic ligand in exchange for the surface's halide", "what_changes": "the ligand", "here": "Me₂amd"}, {"series": "On β-ZrF₄(-111), one Zr atom takes one Me₂amd after another", "what_changes": "their number", "here": 1}], "method": {"slab": "The slab was cut from the crystal, at r²SCAN+rVV10's lattice, as a stoichiometric and nonpolar one whose ending the learned potential PET-MAD chose. Both its sides were relaxed in r²SCAN+rVV10 before its lowest atoms were held. For this record DFT relaxed all but the 40 held atoms of the slab's 135 (Zr₂₇F₁₀₈), in a periodic cell of 12.59 by 15.35 Å at 112° (1.80 nm²) that is 30 Å high.", "dft": "Plane-wave PAW DFT in our DFT code, with a cutoff of 570 eV (around which the plane waves fade out), the Γ point alone, Gaussian smearing of 0.02 eV and a dipole correction. Each gas is one molecule in a box, at the same cutoff. Structures were converged on r²SCAN+rVV10's own forces, to 0.03 eV/Å unless a doubt says otherwise, by our optimiser, in which a learned potential only chooses the next point. Each energy is then a single point with a search for lower electronic states, magnetic ones included. The values in HSE06-D3(BJ), rev-vdW-DF2, RPBE and ωB97M-V are such single points on r²SCAN+rVV10's structures, and not those methods' own minima or saddles. RPBE has no dispersion term, so can put a state that dispersion binds, as it does a large adsorbed molecule, far too high.", "search": "Each changed surface was searched with the potential PET-MAD-S 1.6, learned from r²SCAN without spin, with D3(BJ) added, in 144 to 480 relaxations from random starts, short hot dynamics, ligands placed anew and hops of anions. Only forms in which every ligand is whole and bonded to the reacting atom, and no other metal atom has moved by over 1.6 Å, were counted. Those counts include a deeper search, from new starts and with more moves of anions, for the surface without its Zr atom and 4 F. The vacancy was also searched without the limit on moves, which gained 0.1 eV at most. Molecules' shapes and spins were searched with the learned potential OrbMol-v2. DFT relaxed the lowest one or few of each, and its own lowest is given. A lower form may exist.", "crystal": "The bulk crystal is ZrF₄ in the space group C2/c, relaxed in r²SCAN+rVV10, with a 3×3×4 mesh of k-points."}, "known_errors": ["This sort missed our check against the temperatures at which chlorosilanes and TiCl₄ begin to etch fluoride powders, which tests only an order. Over 17 cases, the energy of an atom's whole removal from one flat face in r²SCAN+rVV10 put 28 of 38 like pairs (74%) in the measured order, where the mark was 75% and chance gives 50%. Those cases rest on seven slabs, and no other ligand or sort of surface was tested.", "A search with twice the effort and another seed led DFT to a form of one of the changed surfaces over 0.1 eV lower in 11 of 46 repeated cases (by up to 1.33 eV). Those repeats were made without any deeper search. On halides, slabs with 1.5 to 2.1 times the atoms changed 12 cases' energies by 0.076 eV on average (2.1% of their mean size), and by at most 0.22. VASP, on the same structures and where it found the same total moments, changed 26 cases' energies by 0.035 eV on average (1.3% of their mean size), and by at most 0.18. A finer k-mesh changed 24 cases' energies by 0.007 eV on average (0.2% of their mean size), and by at most 0.08.", "With two or more ligands on the atom, one search alone can miss a far lower form. ", "Molecules and crystals passed our check of the changes between like cases, against measured or tabulated enthalpies, which include the vibrations that these energies lack. r²SCAN+rVV10's mean errors, with their shares of the enthalpies' mean size, were 0.17 eV (5%) for 19 sublimations of halides, 0.10 eV (9%) for 13 gaseous dimers and adducts, 0.31 eV (33%) for 9 gas reactions that each exchange two to four F for Cl (half of it from InF₃ alone) and 0.33 eV (35%) for 4 reactions that form gaseous acetylacetonates. In the first two groups its values mostly lie above the enthalpies. On r²SCAN+rVV10's structures the four shares were 4, 8, 50 and 52% in HSE06-D3(BJ); 11, 10, 39 and 46% in rev-vdW-DF2; 43, 42, 41 and 53% in RPBE; 4, 5, 35 and 24% in ωB97M-V.", "Energies are electronic ones, extrapolated to no smearing, with no zero-point, thermal or entropy terms and no spin–orbit coupling. They hold for this slab and coverage, and the slab's size wasn't varied for this case.", "These are differences between minima. No barrier was calculated, nor any decomposition of the ligands, and each gas is the one written molecule, though some would condense or form larger ones."], "values": [{"quantity": "energy to take up the last ligand from its acid", "definition": "[the starting surface] + H(Me₂amd) → [the surface with 1 Me₂amd on its Zr atom and 1 F fewer] + HF", "eV": {"r²SCAN+rVV10": -0.19, "HSE06-D3(BJ)": -0.25, "rev-vdW-DF2": -0.09, "RPBE": 0.62, "ωB97M-V": -0.21}, "agreement": "The 4 methods with dispersion agree on the sign, and span 0.16 eV, or 84% of r²SCAN+rVV10's value. RPBE, without dispersion, has the opposite sign to r²SCAN+rVV10."}, {"quantity": "energy for the atom to leave with its ligands", "definition": "[the surface with 1 Me₂amd on its Zr atom and 1 F fewer] → [the surface without its Zr atom and 4 F] + ZrF₃(Me₂amd)", "eV": {"r²SCAN+rVV10": 3.23, "HSE06-D3(BJ)": 2.91, "rev-vdW-DF2": 2.46, "RPBE": 0.46, "ωB97M-V": 3.22}, "agreement": "The 4 methods with dispersion agree on the sign, and span 0.77 eV, or 24% of r²SCAN+rVV10's value. RPBE, without dispersion, has the same sign as r²SCAN+rVV10."}, {"quantity": "energy for the atom to leave as its plain halide", "definition": "[the starting surface] → [the surface without its Zr atom and 4 F] + ZrF₄", "eV": {"r²SCAN+rVV10": 2.75, "HSE06-D3(BJ)": 2.41, "rev-vdW-DF2": 2.02, "RPBE": 0.52, "ωB97M-V": 2.74}, "agreement": "The 4 methods with dispersion agree on the sign, and span 0.73 eV, or 27% of r²SCAN+rVV10's value. RPBE, without dispersion, has the same sign as r²SCAN+rVV10."}, {"quantity": "energy of the whole removal from this site", "definition": "[the starting surface] + H(Me₂amd) → [the surface without its Zr atom and 4 F] + ZrF₃(Me₂amd) + HF", "eV": {"r²SCAN+rVV10": 3.04, "HSE06-D3(BJ)": 2.65, "rev-vdW-DF2": 2.36, "RPBE": 1.08, "ωB97M-V": 3.01}, "agreement": "The 4 methods with dispersion agree on the sign, and span 0.68 eV, or 22% of r²SCAN+rVV10's value. RPBE, without dispersion, has the same sign as r²SCAN+rVV10."}, {"quantity": "energy of the whole removal from the bulk crystal", "definition": "[one Zr atom's share of the bulk crystal] + H(Me₂amd) → ZrF₃(Me₂amd) + HF", "eV": {"r²SCAN+rVV10": 2.89, "HSE06-D3(BJ)": 2.52, "rev-vdW-DF2": 2.23, "RPBE": 0.94, "ωB97M-V": 2.89}, "agreement": "The 4 methods with dispersion agree on the sign, and span 0.66 eV, or 23% of r²SCAN+rVV10's value. RPBE, without dispersion, has the same sign as r²SCAN+rVV10."}], "states": {"about": "All of these are r²SCAN+rVV10's, unless a key names another method. An atom's number is its place in the cell, and a bonded neighbour is any atom within about 1.3 times the sum of the covalent radii. A slab's gap and edges are those of the whole thin slab at its k-points, surface states and underside included, so they aren't the material's own. Where a molecule has no bound empty level, its LUMO is a state of its box. The dipole is the whole cell's, and is positive where its positive end is on top. Numbers differ from state to state. Positions are those of the reacting atom, its ligands and their bonded neighbours, or of the atoms around a vacancy, with the vacuum along +z.", "each": [{"state": "the starting surface", "formula": "Zr₂₇F₁₀₈", "bonded_neighbours_Å": {"Zr17": "F112 1.88, F49 1.99, F70 2.06, F61 2.09, F73 2.10, F77 2.11"}, "bonds_that_tie_it_to_the_surface_Å": {"Zr17": [1.99, 2.06, 2.09, 2.1, 2.11]}, "bader_charges_e": {"Zr17": 2.89}, "gap_eV": {"r²SCAN+rVV10": 5.53, "HSE06-D3(BJ)": 7.02}, "band_edges_from_the_vacuum_eV": {"r²SCAN+rVV10": {"highest_filled": -10.1, "lowest_empty": -4.57}, "HSE06-D3(BJ)": {"highest_filled": -11.23, "lowest_empty": -4.21}}, "dipole_e_Å": 0.5, "positions_Å": "Zr17 1.14 2.70 14.74; F49 -0.49 1.56 14.67; F61 -0.09 4.36 14.44; F70 2.49 1.14 14.52; F73 2.74 4.02 14.41; F77 0.91 2.79 12.64; F112 1.22 2.90 16.60"}, {"state": "the surface with 1 Me₂amd on its Zr atom and 1 F fewer", "formula": "Zr₂₇C₄H₉N₂F₁₀₇", "other_starts_relaxed_by_dft_lie_higher_by_eV": [0.0, 0.01, 0.23], "bonded_neighbours_Å": {"Zr17": "F49 2.04, F73 2.13, F70 2.14, F77 2.14, F61 2.16, N139 2.17, N135 2.18, C137 2.58"}, "bonds_that_tie_it_to_the_surface_Å": {"Zr17": [2.04, 2.13, 2.14, 2.14, 2.16]}, "ligands'_bonds_to_metal_atoms_Å": ["Me₂amd: N135–Zr17 2.18, C137–Zr17 2.58, N139–Zr17 2.17"], "rise_from_its_starting_place_Å": 0.09, "bader_charges_e": {"Zr17": 2.77, "N135": -1.32, "N139": -1.3, "sum over the ligands": -0.4}, "gap_eV": {"r²SCAN+rVV10": 2.62, "HSE06-D3(BJ)": 3.59}, "band_edges_from_the_vacuum_eV": {"r²SCAN+rVV10": {"highest_filled": -6.17, "lowest_empty": -3.55}, "HSE06-D3(BJ)": {"highest_filled": -6.77, "lowest_empty": -3.18}}, "dipole_e_Å": 1.54, "positions_Å": "Zr17 1.10 2.68 14.83; F49 -0.60 1.56 14.72; F61 -0.13 4.37 14.30; F70 2.43 1.08 14.32; F73 2.73 3.99 14.42; F77 0.87 2.71 12.70; N135 1.92 1.94 16.71; C136 2.93 1.00 17.12; C137 1.71 3.12 17.30; C138 2.50 3.68 18.43; N139 0.75 3.79 16.66; C140 0.40 5.15 16.99; H141 3.94 1.32 16.85; H142 2.73 0.04 16.65; H143 2.90 0.84 18.20; H144 3.27 2.99 18.76; H145 2.96 4.62 18.12; H146 1.84 3.90 19.27; H147 1.08 5.87 16.53; H148 0.42 5.31 18.08; H149 -0.61 5.35 16.65"}, {"state": "H(Me₂amd)", "formula": "C₄H₁₀N₂", "other_starts_relaxed_by_dft_lie_higher_by_eV": [0.05], "bonded_neighbours_Å": {"H1": "N2 1.00"}, "bader_charges_e": {"H1": 0.39, "N6": -1.24}}, {"state": "HF", "formula": "HF", "bonded_neighbours_Å": {"H1": "F2 0.92"}, "bader_charges_e": {"H1": 0.72, "F2": -0.72}}, {"state": "the surface without its Zr atom and 4 F", "formula": "Zr₂₆F₁₀₄", "other_starts_relaxed_by_dft_lie_higher_by_eV": [0.15, 0.15, 0.18, 0.33], "bonded_neighbours_Å": {"F58": "Zr11 1.89", "F73": "Zr9 2.07, Zr12 2.27", "F67": "Zr14 1.88", "F107": "Zr10 1.88", "Zr11": "F58 1.89, F71 2.02, F105 2.02, F70 2.05, F44 2.08, F59 2.09", "Zr10": "F107 1.88, F55 2.07, F75 2.08, F56 2.09, F57 2.11, F52 2.13, F110 2.28", "Zr5": "F113 1.87, F95 1.99, F102 2.05, F40 2.07, F38 2.07, F94 2.14", "Zr12": "8 F at 2.07 to 2.27"}, "gap_eV": {"r²SCAN+rVV10": 5.57, "HSE06-D3(BJ)": 7.06}, "dipole_e_Å": 0.59, "positions_Å": "Zr5 -2.68 0.66 13.76; Zr10 4.08 5.87 13.94; Zr11 -1.80 5.21 13.11; Zr12 3.36 3.15 10.77; F58 -1.34 3.99 14.48; F67 3.82 1.12 14.95; F73 1.38 3.25 11.87; F107 3.25 5.22 15.50"}, {"state": "ZrF₃(Me₂amd)", "formula": "ZrC₄H₉N₂F₃", "bonded_neighbours_Å": {"Zr1": "F3 1.91, F2 1.91, F4 1.93, N9 2.20, N5 2.24, C7 2.67"}, "bader_charges_e": {"Zr1": 2.7, "F2": -0.71, "F3": -0.71, "F4": -0.71, "N5": -1.35, "N9": -1.35}, "homo_lumo_gap_eV": {"r²SCAN+rVV10": 3.97, "HSE06-D3(BJ)": 4.93}, "positions_Å": "Zr1 10.39 9.46 9.30; F2 10.27 10.56 10.86; F3 11.90 9.86 8.19; F4 10.87 7.74 10.04; N5 8.86 10.56 8.09; C6 8.48 11.85 7.56; C7 8.11 9.48 7.91; C8 6.82 9.49 7.16; N9 8.64 8.41 8.49; C10 8.05 7.09 8.47; H11 8.42 11.85 6.47; H12 7.51 12.19 7.95; H13 9.23 12.59 7.85; H14 6.11 10.16 7.65; H15 6.38 8.50 7.08; H16 6.98 9.89 6.15; H17 8.69 6.42 9.03; H18 7.06 7.07 8.94; H19 7.95 6.70 7.45"}, {"state": "ZrF₄", "formula": "ZrF₄", "bonded_neighbours_Å": {"Zr1": "F5 1.90, F3 1.90, F2 1.90, F4 1.90"}, "bader_charges_e": {"Zr1": 2.75, "F5": -0.69}}]}, "run_times": ["r²SCAN+rVV10 relaxation in our DFT code, with the learned potential PET-MAD choosing the steps, 15 runs (130 to 149 atoms): 48 to 624 s each on 16 vCPUs (AMD EPYC, Intel Xeon).", "r²SCAN+rVV10 single point in our DFT code, with a search for lower electronic states, 15 runs (130 to 149 atoms): 89 to 302 s each on 16 vCPUs (AMD EPYC, Intel Xeon, Intel Xeon 6975P-C).", "search for low forms with the learned potential PET-MAD and D3(BJ), 5 runs (130 to 149 atoms): 1,688 to 2,965 s each on 16 vCPUs (Intel Xeon).", "search for low forms with the learned potential PET-MAD and D3(BJ) (135 atoms): 2,997 s on 32 vCPUs (AMD EPYC).", "rev-vdW-DF2 single point in our DFT code, with a search for lower electronic states, 4 runs (130 to 149 atoms): 48 to 102 s each on 16 vCPUs (AMD EPYC, Intel Xeon).", "RPBE single point in our DFT code, with a search for lower electronic states, 4 runs (130 to 149 atoms): 39 to 127 s each on 16 vCPUs (AMD EPYC, AMD EPYC 9755).", "HSE06-D3(BJ) single point in our DFT code, with a search for lower electronic states, 3 runs (130 to 135 atoms): 20 to 23 s each on one H200.", "ωB97M-V single point in our DFT code, with a search for lower electronic states, 2 runs (135 to 149 atoms): 58 to 61 s each on one H100.", "HSE06-D3(BJ) single point in our DFT code, with a search for lower electronic states (149 atoms): 40 s on one H100.", "search for a molecule's low forms with the learned potential OrbMol-v2, 4 runs (2 to 19 atoms): 13 to 80 s each on 8 vCPUs (AMD EPYC, Intel Xeon).", "r²SCAN+rVV10 relaxation of a molecule in our DFT code, with the learned potential OrbMol-v2 choosing the steps, 5 runs (2 to 19 atoms): 12 to 67 s each on 16 vCPUs (AMD EPYC, Intel Xeon).", "r²SCAN+rVV10 single point of a molecule in our DFT code, with a search for lower electronic states, 4 runs (2 to 16 atoms): 32 to 47 s each on 8 vCPUs (AMD EPYC).", "rev-vdW-DF2 single point of a molecule in our DFT code, with a search for lower electronic states, 3 runs (2 to 16 atoms): 18 to 47 s each on 8 vCPUs (AMD EPYC).", "RPBE single point of a molecule in our DFT code, with a search for lower electronic states, 3 runs (2 to 16 atoms): 9 to 29 s each on 8 vCPUs (AMD EPYC).", "HSE06-D3(BJ) single point of a molecule in our DFT code, with a search for lower electronic states, 2 runs (16 to 19 atoms): 27 to 77 s each on 16 vCPUs (AMD EPYC, Intel Xeon).", "ωB97M-V single point of a molecule in our DFT code, with a search for lower electronic states, 2 runs (16 to 19 atoms): 129 to 148 s each on 16 vCPUs (AMD EPYC).", "HSE06-D3(BJ) single point of a molecule in our DFT code, with a search for lower electronic states (2 atoms): 19 s on 8 vCPUs (AMD EPYC).", "ωB97M-V single point of a molecule in our DFT code, with a search for lower electronic states (2 atoms): 66 s on 8 vCPUs (AMD EPYC).", "ωB97M-V single point in our DFT code, with a search for lower electronic states, 2 runs (130 atoms): 57 to 63 s each on one H200.", "r²SCAN+rVV10 single point of a molecule in our DFT code, with a search for lower electronic states (19 atoms): 190 s on 16 vCPUs (Intel Xeon).", "rev-vdW-DF2 single point of a molecule in our DFT code, with a search for lower electronic states (19 atoms): 95 s on 16 vCPUs (Intel Xeon).", "RPBE single point of a molecule in our DFT code, with a search for lower electronic states (19 atoms): 27 s on 16 vCPUs (Intel Xeon).", "HSE06-D3(BJ) single point of a molecule in our DFT code, with a search for lower electronic states (5 atoms): 12 s on one H200.", "ωB97M-V single point of a molecule in our DFT code, with a search for lower electronic states (5 atoms): 14 s on one H200.", "r²SCAN+rVV10 single point of the bulk crystal in our DFT code, with a search for lower electronic states (30 atoms): 18 s on 16 vCPUs (AMD EPYC).", "rev-vdW-DF2 single point of the bulk crystal in our DFT code, with a search for lower electronic states (30 atoms): 11 s on 16 vCPUs (AMD EPYC).", "RPBE single point of the bulk crystal in our DFT code, with a search for lower electronic states (30 atoms): 10 s on 16 vCPUs (AMD EPYC).", "HSE06-D3(BJ) single point of the bulk crystal in our DFT code, with a search for lower electronic states (30 atoms): 23 s on one H200.", "ωB97M-V single point of the bulk crystal in our DFT code, with a search for lower electronic states (30 atoms): 36 s on one H200."]}